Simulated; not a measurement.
{"formula": "BaGaH4I", "space_group": "C2/m", "property": "Bader charges", "method": {"name": "r²SCAN, with Bader's analysis of the density", "program": "our DFT code", "known_error": "In our tests on over 100 crystals, our DFT code's and VASP's mean charges of an element differed by 0.01 e in the median, and by about 0.3 e at most, in perchlorates, where our DFT code's match a calculation with all the electrons."}, "notes": ["A Bader charge is not an oxidation state: in a salt it's usually smaller, and in an alloy it also counts how the atoms share the space.", "Our own script averages the atoms' charges, and gives any maximum of the density on a bond between two like atoms of a non-metal or metalloid to those atoms.", "The values leave out spin–orbit coupling.", "The remaining notes are on the crystal's structure and ground state.", "The gap in r²SCAN is typically 20 to 30% too narrow, by our tests."], "structure": {"cell": {"a": 12.929, "b": 6.524, "c": 6.701, "beta": 91.72}, "sites": [["Ba", "4i", 0.2299, 0, 0.2298], ["Ga", "4i", 0.0871, 0, 0.7714], ["H", "4i", 0.0322, 0, 0.1962], ["H", "4i", 0.1147, 0, 0.5457], ["H", "8j", 0.1403, 0.1914, 0.8866], ["I", "4i", 0.3714, 0, 0.6931]], "relaxed_in": "r²SCAN", "starting_structure": "a calculated one from the Alexandria database"}, "values": {"mean_charges_e": {"Ba": 1.53, "Ga": 1.16, "H": -0.49, "I": -0.74}, "mean_basin_volumes_Å3": {"Ba": 28.2, "Ga": 15.7, "H": 11.0, "I": 53.2}}, "ground_state": {"method": "r²SCAN", "program": "our DFT code", "energy_above_hull_meV_per_atom": 30, "magnetic_order": "none"}, "run_times": {"this_property": ["Our DFT code, r²SCAN single point with Bader charges (14 atoms, 144 k-points): 35 s on 4 vCPUs (Intel Xeon)."]}}